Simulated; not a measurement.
{"formula": "YMg9Au3", "space_group": "C2/m", "property": "electric field gradients and quadrupole couplings", "method": {"name": "r²SCAN", "program": "dft", "known_error": "These runs use's own PAW data, which differ from the ground state's."}, "notes": ["The gradients are for atoms at rest. Vzz is the tensor's principal value of largest size. A coupling is the size of eQVzz/h, for the isotope's tabulated quadrupole moment Q (Stone, IAEA, INDC(NDS)-0833, 2021). A site's number counts its element's sites in the structure's order.", "Spin–orbit coupling is left out, which can move the gradients at and beside Au. In our tests it moved some heavy elements' by next to nothing, and Bi's in Bi₂Se₃ by over half."], "caution": "Some of these results are doubtful; see the notes after them.", "values": {"sites": {"Y": {"Vzz_1e21_V_per_m2": -2.4, "asymmetry": 0.19}, "Mg1": {"Vzz_1e21_V_per_m2": 1.15, "asymmetry": 0.76, "isotope": "25Mg", "quadrupole_coupling_size_MHz": 5.55, "highest_NQR_line_MHz": 1.53}, "Mg2": {"Vzz_1e21_V_per_m2": 1.22, "asymmetry": 0.59, "isotope": "25Mg", "quadrupole_coupling_size_MHz": 5.89, "highest_NQR_line_MHz": 1.67}, "Mg3": {"Vzz_1e21_V_per_m2": -0.62, "asymmetry": 0.62, "isotope": "25Mg", "quadrupole_coupling_size_MHz": 3.0, "highest_NQR_line_MHz": 0.845}, "Au1": {"Vzz_1e21_V_per_m2": -6.77, "asymmetry": 0.45, "Vzz_axis": "at 88° to its shortest bond (to Mg)", "isotope": "197Au", "quadrupole_coupling_size_MHz": 89.6, "highest_NQR_line_MHz": 46.3}, "Au2": {"Vzz_1e21_V_per_m2": 12.2, "asymmetry": 0.82, "Vzz_axis": "at 71° to its shortest bond (to Mg)", "isotope": "197Au", "quadrupole_coupling_size_MHz": 161, "highest_NQR_line_MHz": 89.4}}}, "structure": {"cell": {"a": 5.606, "b": 13.776, "c": 7.445, "beta": 111.63}, "sites": [["Y", "2a", 0, 0, 0], ["Mg", "2c", 0, 0, 0.5], ["Mg", "8j", 0.0978, 0.3916, 0.2091], ["Mg", "8j", 0.1755, 0.1756, 0.3363], ["Au", "2d", 0, 0.5, 0.5], ["Au", "4e", 0.25, 0.25, 0]], "relaxed_in": "r²SCAN", "starting_structure": "a guess, made by putting other elements into a known structure and scaling its cell"}, "ground_state": {"method": "r²SCAN", "program": "dft", "energy_above_hull_meV_per_atom": 85, "magnetic_order": "none"}, "notes_on_the_results": {"notes": ["By Löwdin's projections in the DFT code, Au1's d orbitals hold 9.80 electrons, and dxy + dx²−y² − (dxz + dyz)/2 − dz² is +0.01, with z along the axis of Vzz; Au2's d orbitals hold 9.78 electrons, and dxy + dx²−y² − (dxz + dyz)/2 − dz² is −0.03, with z along the axis of Vzz. These counts move charge from anions to cations, so they compare only between sites with like neighbours, and to about 0.03 electron. A positive imbalance makes Vzz more positive, but uneven p orbitals, which aren't counted, often outweigh it.", "The gradient at Au1 and Au2 is less sure than the known error says. Those of linear gold(I) were 11 to 38% too small, and those of square-planar gold(III) up to 1.9 mm/s off, most of all where the measured one is near zero.", "At Y, Mg1, Mg2 and Mg3, a coarser mesh of k-points may change the gradient by up to a quarter, or by 0.04 × 10²¹ V/m² where it is small.", "Where the asymmetry is near 1, Vzz's sign and axis say little."]}, "run_times": {"this_property": ["r²SCAN single point with electric field gradients (13 atoms, 756 k-points): 5.0 min on 4 vCPUs (Intel Xeon).", "r²SCAN single point with electric field gradients on a coarser k-mesh as a check (13 atoms, 375 k-points): 1.9 min on 4 vCPUs (Intel Xeon).", "r²SCAN single point (13 atoms, 375 k-points): 21 s on 16 vCPUs (AMD EPYC).", "Together these used 33 vCPU-minutes."]}}